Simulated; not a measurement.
{"formula": "Ba2Mg4InSi3", "space_group": "P-4m2", "property": "relaxed structure and formation energy", "method": {"name": "r²SCAN", "program": "dft", "known_error": "On alloys and other crystals with few anions or none in our tests, it missed measured formation enthalpies by 0.05 eV per atom and volumes by 1.5% on average. Its competing phases and elements may have used any of our builds. Put on one zero, their energies agreed within 0.13 meV per atom in nine of ten, but about one magnetic run in fifty ended in another state."}, "notes": ["A learned potential took the relaxation's first steps, and DFT finished it. No distortion of lower symmetry was looked for, except any that an order of spins or orbitals brings, so the crystal may be unstable against one.", "The hull is built from a list of measured and predicted phases of these elements, in the same method. Most of those were relaxed by a learned potential and then loosely by DFT, which in a few left the potential's cell as it was.", "The states at the Fermi level are averaged over about 0.1 eV.", "A label such as Mg1 counts that element's sites, in the structure's order.", "Our list of phases has no other structure of this formula, so none was compared."], "values": {"formation_energy_eV_per_atom": -0.355, "energy_above_hull_meV_per_atom": 56, "cohesive_energy_eV_per_atom": 3.09, "band_gap_eV": 0.0, "states_at_fermi_level_per_eV_per_atom": 0.28, "unenhanced_sommerfeld_coefficient_mJ_per_K2_per_mol_of_atoms": 0.65, "density_g_per_cm3": 3.75, "volume_Å3_per_atom": 25.29, "magnetic_order": "none", "dimensions_of_bonding": 3, "is_polar": false, "nearest_neighbours_Å": {"Mg–Si": 2.67, "Mg–In": 2.85, "Ba–Si": 3.55}, "neighbours": {"Ba": "6 Si (4 at 3.55 and 2 at 3.80 Å), 8 Mg (4 at 3.56 and 4 at 3.67 Å) and 2 In at 3.80 Å [1 more Si at 4.35 Å]", "Mg1 and Mg2": "4 Si at 2.78 Å, 4 Mg at 3.29 Å and 4 Ba at 3.67 Å", "Mg3": "3 Si (1 at 2.67 and 2 at 2.85 Å), 2 In at 2.85 Å and 4 Ba at 3.56 Å", "In": "4 Mg at 2.85 Å, 4 Si at 3.29 Å and 4 Ba at 3.80 Å [distorted cuboctahedron]", "Si1": "4 Mg at 2.85 Å, 4 In at 3.29 Å and 4 Ba at 3.80 Å [distorted cuboctahedron]", "Si2": "5 Mg (1 at 2.67 and 4 at 2.78 Å) and 4 Ba at 3.55 Å"}, "lowest_mixture_of_other_formulas": [{"formula": "BaMg4Si3", "space_group": "P4/mmm", "share_of_atoms": 0.4, "formation_energy_eV_per_atom": -0.339, "structure_is_from": "the Materials Project"}, {"formula": "Ba5Mg19Si12", "space_group": "P-62m", "share_of_atoms": 0.257, "formation_energy_eV_per_atom": -0.332, "structure_is_by_analogy": true}, {"formula": "BaMgSi", "space_group": "P4/nmm", "share_of_atoms": 0.193, "formation_energy_eV_per_atom": -0.477, "structure_is_from": "the Materials Project"}, {"formula": "BaIn2", "space_group": "Imma", "share_of_atoms": 0.15, "formation_energy_eV_per_atom": -0.655, "structure_is_from": "the Materials Project"}], "energy_above_that_mixture_meV_per_atom": 56}, "structure": {"cell": {"a": 4.655, "c": 11.671}, "sites": [["Ba", "2g", 0, 0.5, 0.2427], ["Mg", "1a", 0, 0, 0], ["Mg", "1b", 0.5, 0.5, 0], ["Mg", "2g", 0, 0.5, 0.6412], ["In", "1c", 0.5, 0.5, 0.5], ["Si", "1d", 0, 0, 0.5], ["Si", "2g", 0, 0.5, 0.8703]], "relaxed_in": "r²SCAN", "before_relaxation": {"source": "a calculated one from the Alexandria database", "space_group": "P-4m2", "cell": {"a": 4.685, "c": 11.649}, "sites": [["Ba", "2g", 0, 0.5, 0.2438], ["Mg", "1a", 0, 0, 0], ["Mg", "1b", 0.5, 0.5, 0], ["Mg", "2g", 0, 0.5, 0.6398], ["In", "1c", 0.5, 0.5, 0.5], ["Si", "1d", 0, 0, 0.5], ["Si", "2g", 0, 0.5, 0.8703]]}}, "notes_on_the_results": {"notes": ["The formation energy is relative to bcc Ba, hcp Mg, tetragonal In and diamond Si.", "No moments survive from a start with parallel spins."]}, "run_times": {"relaxation_and_ground_state": ["The learned potential PET-MAD, first guess at the structure, which DFT may not use (10 atoms): 12 s on 4 vCPUs (AMD EPYC).", "r²SCAN single point, 4 runs (10 atoms): from 12 s (32 k-points, spin-polarised) to 25 s (384 k-points) on 4 vCPUs, summing to 69 s.", "r²SCAN relaxation (10 atoms, 144 k-points, 5 steps): 20 s on 4 vCPUs (AMD EPYC).", "r²SCAN relaxation (10 atoms, 384 k-points, 4 steps): 12 s on 16 vCPUs (AMD EPYC).", "r²SCAN single point with band energies (10 atoms, 196 k-points, bands at 101 k-points): 11 s on 16 vCPUs (AMD EPYC).", "Together these used 13 vCPU-minutes."]}}